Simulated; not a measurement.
{"property": "adsorption energy", "adsorbate": "thiophene", "adsorbate_name": "thiophene", "adsorbate_formula": "C4H4S", "surface": "bare cubic TaN(100), distorted", "series": ["Adsorption of aromatic rings on bare cubic TaN(100), distorted, changing the ring", "Adsorption of thiophene on the bare (100) faces of cubic nitrides and carbides, changing the compound"], "definition": "The energy of the slab with one adsorbate, less those of the relaxed clean slab and the free adsorbate, so that a negative one means binding. It has no zero-point, thermal or spin–orbit term.", "method": "Plane-wave PAW DFT, with a dipole correction and Gaussian smearing of 0.2 eV, extrapolated to none. r²SCAN+rVV10 relaxed the slabs at a cutoff of 570 eV with a Γ-centred 3×3 mesh. rev-vdW-DF2 and vdW-DF2 each relaxed the lowest structure and its references again, with no search of its own (so a looser form may be lower in it) and with the slab scaled to its own lattice, at 510 eV (570 for vdW-DF2). The free adsorbate is in a box, at Γ with 0.01 eV of smearing, relaxed from a conformer that the learned potential OrbMol chose. The DFT code's cutoffs are the middle of a smooth edge, and its single points have its search for lower electronic states. The slab's runs have no spin.", "slab": "The slab was cut from the bulk crystal, with 3 atomic layers. The lowest is held at the bulk's places. The best arrangements from annealing with the learned potential PET-MAD-S were at most 0.01 eV lower in DFT. Its cell has 48 Ta and 48 N, and one adsorbate on one side, which is 0.65 per nm².", "search": "The learned potential PET-MAD with D3 and another learned potential proposed poses from 240 starts and 64 further moves. DFT took a few steps in 9 trials, and went on to relax 1. The search was for the whole molecule, and didn't look for its reactions, whose products may lie much lower. Starts were put in contact, so a barrier may lie between the gas and a structure here.", "known_errors": "Against 5 measured energies of small molecules on RuO₂, IrO₂ and TiN, r²SCAN+rVV10 failed our check. It missed them by 0.47 eV on average (41% of their mean), mostly binding too strongly. The other methods' errors in the energies were 31% in rev-vdW-DF2, 17% in vdW-DF2 and 36% in RPBE. None of those adsorbates had S. Against the RPA on its own structures, on Cu, Ru, Mo and TiN, r²SCAN+rVV10 bound molecules more strongly by 0.42 eV on average (44%, in 38 cases), and atoms and radicals by 0.45 eV (12%, in 17). rev-vdW-DF2 did so by 21% and 13%. In 70 random cases, two searches that were at least as thorough as this one differed by over 0.05 eV in five (by up to 1.2 eV, or about 50%), and in a sixth only one of them found a minimum with the molecule whole. So a lower structure is missed in a few per cent or more. In 25 cases, 1.3 to 2 times the area moved the energy by 0.02 eV on average (1%), and 0.19 at most. On ten metallic faces two more held layers moved CO's and O's energies by 0.06 eV on average (2%), and by 0.13 at most. ", "notes": ["Real cubic TaN has vacancies. This perfect, thin slab distorts, which lifts one top N in four and lowers the energy by about 0.17 eV for each top Ta. That pattern is this cell's, not a measured one, and an adsorbate can change it.", "The energies here count from a higher, metastable form."], "adsorption_energy_eV": {"r²SCAN+rVV10": -2.71, "rev-vdW-DF2": -2.45, "vdW-DF2": -1.76}, "agreement": "The 3 functionals agree on the sign. They span 0.95 eV, or 35% of r²SCAN+rVV10's value.", "log10_of_the_desorption_rate_per_s": {"about": "Only an estimate, which takes the binding energy for the barrier. Its prefactor of 1e16 per second is assumed, and could be off by two or three powers of ten. Each 0.1 eV of error in the energy is about another, and r²SCAN+rVV10 mostly binds too strongly, so the true rate is probably higher, and may lie outside the range. A reaction may come first.", "150 °C": {"r²SCAN+rVV10": -16, "range_over_the_functionals": [-16, -5]}, "300 °C": {"r²SCAN+rVV10": -8, "range_over_the_functionals": [-8, 1]}}, "in_r²SCAN+rVV10": {"geometry": {"about": "A bond here is a distance within 0.4 Å of the sum of two covalent radii, or 0.3 Å with H.", "binding": "4 of its C are each bonded to 1 Ta of the surface; its S is bonded to 1 Ta of the surface.", "bonds_to_the_surface": {"adsorbate C (which had bonds to 1 C, 1 H and 1 S) to surface Ta (which had 5 N among its neighbours)": {"ang": [2.31, 2.31], "bond_index_ICOBI": [0.6, 0.6]}, "adsorbate S (which had bonds to 2 C) to surface Ta (which had 5 N among its neighbours)": {"ang": [2.62], "bond_index_ICOBI": [0.49]}, "adsorbate C (which had bonds to 2 C and 1 H) to surface Ta (which had 5 N among its neighbours)": {"ang": [2.71, 2.72], "bond_index_ICOBI": [0.17, 0.18]}}, "height_of_its_lowest_C_over_the_outermost_N_ang": 1.91, "its_most_changed_bonds_free_and_adsorbed_ang": {"S–C": [[1.709, 1.877], [1.709, 1.868]], "C–C": [[1.368, 1.485], [1.368, 1.483], [1.417, 1.361]], "C–H": [[1.078, 1.094], [1.078, 1.093], [1.081, 1.086], [1.081, 1.085]]}, "largest_move_in_the_slab_but_for_H_ang": {"N": 0.4}, "shortest_distance_to_its_periodic_images_ang": 8.36}, "parts_of_the_energy_eV": {"straining_the_slab": 0.9, "straining_the_adsorbate": 2.54, "joining_the_two_in_those_shapes": -6.15}, "rVV10's_term_within_the_whole_eV": -0.6, "bader_charges_e": {"net_on_the_adsorbate's_atoms": -1.0, "at_its_closest_bonds_before_and_after": {"adsorbate C (which had bonds to 1 C, 1 H and 1 S)": [-0.24, -0.37], "adsorbate S (which had bonds to 2 C)": [0.26, -0.16], "adsorbate C (which had bonds to 2 C and 1 H)": [0.01, -0.12], "surface Ta (which had 5 N among its neighbours)": [1.82, 2.02]}}, "dipole_of_the_free_adsorbate_debye": 0.51, "work_function_clean_and_covered_eV": [3.35, 3.33], "d_band_centre_of_the_clean_site_from_the_fermi_level_eV": {"Ta": 0.56}, "structure": {"about": "In Å, from the slab's nearest atom, with z along the outward normal.", "cell_ang": [[12.409, 0.0, 0.0], [0.0, 12.409, 0.0], [0.0, 0.0, 26.0]], "adsorbate": ["C 1.16 -2.90 2.37", "C 0.20 -1.94 2.41", "C 0.61 -0.53 2.16", "S 2.47 -0.62 2.34", "C 2.56 -2.48 2.14", "H 0.94 -3.94 2.61", "H -0.83 -2.15 2.67", "H 0.24 0.15 2.93", "H 3.23 -2.86 2.93"], "nearest_atoms_of_the_slab": ["Ta 0.00 0.00 0.00", "Ta 3.23 -3.00 -0.01", "Ta 3.21 0.04 -0.09", "N -1.61 -1.51 0.22", "N 1.60 -1.52 -0.19", "Ta -0.02 -3.01 -0.07", "N 1.63 -4.65 -0.04", "N 4.73 -1.48 0.32", "N 1.62 1.63 -0.01", "N -1.44 -4.62 0.37", "N -1.43 1.61 0.35", "N 4.74 -4.61 0.21", "Ta -2.96 -3.15 -0.13", "Ta -0.03 -6.18 -0.14", "N 4.75 1.61 0.21"]}}, "as_the_other_functionals_relaxed_it": {"rev-vdW-DF2": {"lattice_longer_by_percent": 0.4, "bond_from_its_C_to_Ta_ang": 2.31}, "vdW-DF2": {"lattice_longer_by_percent": 2.9, "binding": "2 of its C are each bonded to 1 Ta of the surface; its S is bonded to 1 Ta of the surface.", "bond_from_its_C_to_Ta_ang": 2.36, "clean_slab's_largest_move_from_r²SCAN+rVV10's_scaled_one_ang": 0.5, "note": "Relaxed again without the adsorbate, its slab ended 0.05 eV below its first form in this functional, and its energies count from that lower one."}}, "orbital_levels_from_the_vacuum_eV": {"about": "An empty level within 1.2 eV of the vacuum is left out.", "r²SCAN+rVV10": {"free_adsorbate": {"highest_filled": -6.04}}}, "runs_below": "They are those on the slab with its adsorbate, and any that ran out of memory. The references' had like inputs, and are left out with their warnings. The first steps were stopped after six on purpose, which the DFT code can call a failure.", "run_times": ["run in the DFT code that needed more memory, 12 runs: 126 to 766 s each on 8 vCPUs (AMD EPYC, Intel Xeon).", "relaxations with a learned potential, and not DFT (105 atoms): 48 s on one shared H100.", "search for poses with the learned potential PET-MAD-S 1.6.0 and D3 (105 atoms): 1,222 s on 16 vCPUs (AMD EPYC).", "r²SCAN+rVV10 first steps from several poses in the DFT code, 3 runs (105 atoms): 631 to 3,434 s each on 16 vCPUs (AMD EPYC, Intel Xeon).", "r²SCAN+rVV10 relaxation (105 atoms): 966 s on 16 vCPUs (Intel Xeon).", "r²SCAN+rVV10 single point (105 atoms): 1,053 s on 16 vCPUs (Intel Xeon).", "rev-vdW-DF2 relaxation (105 atoms): 1,486 s on 16 vCPUs (Intel Xeon).", "rev-vdW-DF2 single point (105 atoms): 251 s on 16 vCPUs (Intel Xeon).", "vdW-DF2 relaxation (105 atoms): 847 s on 16 vCPUs (AMD EPYC).", "vdW-DF2 single point (105 atoms): 190 s on 16 vCPUs (AMD EPYC)."]}